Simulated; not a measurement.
{"formula": "Li2PdF6", "space_group": "P4_2/mnm", "property": "dielectric response", "method": {"name": "r²SCAN perturbation theory, at 0 K", "program": "dft", "known_error": "In our tests against measurements, in r²SCAN, electronic permittivities under 5, in transition metals' compounds, were typically 10% off (4 crystals), and static ones under 20 were 4% off (85, mostly measured at room temperature)."}, "notes": ["The indices and the reflectance, at normal incidence, hold well below the gap and above the vibrations, and the polarisability is by Clausius and Mossotti's relation. A single permittivity is a mean over directions, and the single index and the reflectance follow from the mean electronic permittivity. The principal indices are listed lowest first, and the birefringence is their spread.", "Tensors have x along a and y in the plane of a and b, and a Born tensor is that of the atom at its site's listed position, with a row for each direction of the field. An element's sites are numbered in the structure's order.", "The listed frequencies are harmonic, at Γ and transverse, with each degenerate set given once. Stability away from Γ wasn't calculated.", "The remaining notes are on the crystal's structure and ground state.", "In our tests on compounds of Rh, Ir, Pd, Pt or Au with oxygen or a halogen, the gap in r²SCAN was typically 30 to 50% narrower than HSE06's, which may itself be too wide."], "structure": {"cell": {"a": 4.614, "c": 9.011}, "sites": [["Li", "4e", 0, 0, 0.3363], ["Pd", "2a", 0, 0, 0], ["F", "4f", 0.2939, 0.2939, 0], ["F", "8j", 0.3064, 0.3064, 0.3397]], "relaxed_in": "r²SCAN", "starting_structure": "a calculated one from the Materials Project"}, "values": {"static_permittivity": 6.18, "electronic_permittivity": 2.79, "ionic_permittivity": 3.39, "refractive_index": 1.67, "principal_refractive_indices": [1.644, 1.644, 1.721], "birefringence": 0.077, "reflectance_below_the_gap": 0.063, "electronic_polarisability_Å3_per_formula_unit": 8.55, "static_permittivity_tensor": [[6.42, 0, 0], [0, 6.42, 0], [0, 0, 5.69]], "electronic_permittivity_tensor": [[2.7, 0, 0], [0, 2.7, 0], [0, 0, 2.96]], "born_charges_e": [{"site": "Li", "mean": 1.23, "tensor": [[1.22, 0.11, 0], [0.11, 1.22, 0], [0, 0, 1.25]]}, {"site": "Pd", "mean": 3.01, "tensor": [[2.89, 0.27, 0], [0.27, 2.89, 0], [0, 0, 3.26]]}, {"site": "F1", "mean": -0.94, "tensor": [[-1.16, -0.7, 0], [-0.7, -1.16, 0], [0, 0, -0.49]]}, {"site": "F2", "mean": -0.9, "tensor": [[-0.75, -0.29, -0.36], [-0.29, -0.75, -0.36], [-0.38, -0.38, -1.19]]}], "infrared_active_frequencies_cm-1": [82, 250, 256, 274, 299, 314, 336, 360, 384, 564, 578, 589], "permittivity_that_each_adds": [0.11, 0.02, 1.08, 0.01, 0.11, 0.19, 0.66, 0.05, 0.57, 0.34, 0.18, 0.06], "other_optical_frequencies_cm-1": [46, 89, 125, 151, 167, 229, 239, 239, 248, 250, 263, 291, 293, 301, 323, 351, 381, 414, 495, 544, 554, 557, 576, 580, 650], "highest_polar_longitudinal_frequency_cm-1": 654}, "ground_state": {"method": "r²SCAN", "program": "dft", "energy_above_hull_meV_per_atom": 0, "magnetic_order": "none"}, "notes_on_the_results": {"notes": ["Of the 3.39 that the ions add to the mean permittivity, 1.08 comes from the vibration at 256 cm⁻¹ (kinetic energy 59% F and 41% Li), 0.66 from that at 336 cm⁻¹ (68% Li and 32% F) and 0.57 from that at 384 cm⁻¹ (62% Li and 35% F). The lowest vibration that adds 0.1 or more is at 82 cm⁻¹ (52% Pd and 46% F), and adds 0.11. The polar vibrations' mean frequency, weighted by what each adds and taken over inverse squares, is 266 cm⁻¹.", "The lowest optical vibration's kinetic energy is 100% F, and the highest one's 66% F and 30% Pd.", "The structure's symmetry forbids piezoelectricity."]}, "run_times": {"this_property": ["r²SCAN DFPT Γ-point phonons, permittivity and Born charges with their ground state (18 atoms, 72 k-points, further k-points of its own for the field's response): 30 s on 16 vCPUs (AMD EPYC)."]}}